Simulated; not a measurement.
{"material": "amorphous Sc₀.₇In₀.₃O₁.₅ on GaN", "family": "amorphous insulators on GaN and silicon carbide", "design": {"channel": "GaN", "host": "Sc", "guest": "In", "share": 0.3, "nitrogen": 0}, "what": "one periodic stack of amorphous Sc₀.₇In₀.₃O₁.₅ and GaN(0001), with two interfaces", "formula": "Ga120In14Sc32H18N120O78", "method": "Quenched from the melt with the learned potential PET-MAD, and partly relaxed in r²SCAN with the channel's inner planes held. The barriers use this stack's line-up, HSE06 edges for the channel, and dielectric-dependent PBE0 edges for the vibrating glass. The channel is two mirrored halves, whose backs are capped with hydrogen and face each other across a gap.", "check_against_measurements": {"summary": "Barriers for holes were compared with 18 photoemission values from three groups, mostly of simple oxides on GaN. A change of insulator within one group's values was 0.63 eV off, against 1.03 eV for predicting no change, but among the metal oxides alone it was hardly better than predicting no change. Barriers for electrons failed the same check (1.6 eV off, no better than no change), and oxynitrides, the interface's own dipole and the other properties are unchecked.", "properties": {"barrier for holes": {"bar": "missed, with an error in a change of 0.63 eV, where 0.5 was allowed and predicting no change gives 1.03", "least_change_taken_as_resolved": "0.65 eV"}}, "failed": {"barrier for electrons": "an error in a change of 1.63 eV, against a bar of 0.50 and 1.60 for predicting no change"}}, "known_limit": "Against 12 measured cases on GaN and SiC, ten of this method's conduction edges were within about 0.8 eV, as often high as low. MgO's was about 3 eV too low, and that of an oxide of Al and Ti 1.5 eV too high. So a change in the barrier for electrons between insulators was no better than predicting none.", "caveats": ["By our own rule, a cell is partly crystallised if its cations' strongest Bragg peak is over half a perfect crystal's. Glassy ones have 0.15 to 0.4 of it, and some lie between.", "The hybrid's gaps of these glasses can miss those of real films by about 2 eV either way. Silica's is 9.9 eV against a measured 8.9 (Afanas'ev and Stesmans, 2000), and MgO's barriers on GaN are 2.3 eV for holes and 0.1 for electrons, against a measured 1.2 and 2.8 (Supardan and colleagues, 2019)."], "quench_ps": 13.8, "partly_crystallised": false, "strongest_bragg_peak_of_the_cations": 0.418, "barriers_ev": {"electrons": 0.124, "holes": 1.301}, "r2scan_gap_at_one_k_point_ev": 1.465, "largest_force_left_ev_angstrom": 0.092, "structure_from_learned_potential": {"lattice_angstrom": [[9.567, 5.524, 0.0], [-9.567, 5.524, 0.0], [0.0, 0.0, 46.783]], "sites_fractional": [["Ga", 0.0051, 0.5034, 0.5996], ["Ga", 0.1724, 0.8372, 0.5977], ["Ga", 0.0053, 0.0041, 0.6001], ["Ga", 0.1723, 0.3391, 0.601], ["Ga", 0.3388, 0.6686, 0.599], ["Ga", 0.3403, 0.1697, 0.5993], ["Ga", 0.5044, 0.504, 0.6009], ["Ga", 0.674, 0.8404, 0.6008], ["Ga", 0.5061, 0.005, 0.5999], ["Ga", 0.6713, 0.3386, 0.5997], ["Ga", 0.8384, 0.6722, 0.6005], ["Ga", 0.8395, 0.1714, 0.601], ["N", 0.1717, 0.668, 0.5852], ["N", 0.3397, 0.0035, 0.5852], ["N", 0.1718, 0.1699, 0.5861], ["N", 0.3395, 0.5033, 0.5858], ["N", 0.5072, 0.8386, 0.5861], ["N", 0.5051, 0.3389, 0.586], ["N", 0.6719, 0.6725, 0.5866], ["N", 0.8387, 0.0049, 0.5864], ["N", 0.672, 0.1716, 0.5863], ["N", 0.8375, 0.5053, 0.586], ["N", 0.004, 0.8369, 0.5858], ["N", 0.0046, 0.3367, 0.5862], ["Ga", 0.1672, 0.6662, 0.5441], ["Ga", 0.3346, 0.0008, 0.544], ["Ga", 0.1673, 0.1672, 0.5448], ["Ga", 0.3341, 0.5001, 0.5446], ["Ga", 0.5014, 0.8344, 0.5446], ["Ga", 0.5008, 0.3345, 0.5445], ["Ga", 0.6673, 0.6675, 0.5449], ["Ga", 0.834, 0.0006, 0.5448], ["Ga", 0.6677, 0.1673, 0.5447], ["Ga", 0.8338, 0.5008, 0.5446], ["Ga", 1.0, 0.8337, 0.5444], ["Ga", 0.0007, 0.3334, 0.5448], ["N", 0.0, 0.5, 0.5305], ["N", 0.1667, 0.8333, 0.5305], ["N", 0.0, 0.0, 0.5305], ["N", 0.1667, 0.3333, 0.5305], ["N", 0.3333, 0.6667, 0.5305], ["N", 0.3333, 0.1667, 0.5305], ["N", 0.5, 0.5, 0.5305], ["N", 0.6667, 0.8333, 0.5305], ["N", 0.5, 0.0, 0.5305], ["N", 0.6667, 0.3333, 0.5305], ["N", 0.8333, 0.6667, 0.5305], ["N", 0.8333, 0.1667, 0.5305], ["Ga", 0.0, 0.5, 0.4887], ["Ga", 0.1667, 0.8333, 0.4887], ["Ga", 0.0, 0.0, 0.4887], ["Ga", 0.1667, 0.3333, 0.4887], ["Ga", 0.3333, 0.6667, 0.4887], ["Ga", 0.3333, 0.1667, 0.4887], ["Ga", 0.5, 0.5, 0.4887], ["Ga", 0.6667, 0.8333, 0.4887], ["Ga", 0.5, 0.0, 0.4887], ["Ga", 0.6667, 0.3333, 0.4887], ["Ga", 0.8333, 0.6667, 0.4887], ["Ga", 0.8333, 0.1667, 0.4887], ["N", 0.1667, 0.6667, 0.475], ["N", 0.3333, 1.0, 0.475], ["N", 0.1667, 0.1667, 0.475], ["N", 0.3333, 0.5, 0.475], ["N", 0.5, 0.8333, 0.475], ["N", 0.5, 0.3333, 0.475], ["N", 0.6667, 0.6667, 0.475], ["N", 0.8333, 1.0, 0.475], ["N", 0.6667, 0.1667, 0.475], ["N", 0.8333, 0.5, 0.475], ["N", 0.0, 0.8333, 0.475], ["N", 1.0, 0.3333, 0.475], ["Ga", 0.1667, 0.6667, 0.4332], ["Ga", 0.3333, 1.0, 0.4332], ["Ga", 0.1667, 0.1667, 0.4332], ["Ga", 0.3333, 0.5, 0.4332], ["Ga", 0.5, 0.8333, 0.4332], ["Ga", 0.5, 0.3333, 0.4332], ["Ga", 0.6667, 0.6667, 0.4332], ["Ga", 0.8333, 1.0, 0.4332], ["Ga", 0.6667, 0.1667, 0.4332], ["Ga", 0.8333, 0.5, 0.4332], ["Ga", 0.0, 0.8333, 0.4332], ["Ga", 1.0, 0.3333, 0.4332], ["N", 0.0, 0.5, 0.4195], ["N", 0.1667, 0.8333, 0.4195], ["N", 0.0, 0.0, 0.4195], ["N", 0.1667, 0.3333, 0.4195], ["N", 0.3333, 0.6667, 0.4195], ["N", 0.3333, 0.1667, 0.4195], ["N", 0.5, 0.5, 0.4195], ["N", 0.6667, 0.8333, 0.4195], ["N", 0.5, 0.0, 0.4195], ["N", 0.6667, 0.3333, 0.4195], ["N", 0.8333, 0.6667, 0.4195], ["N", 0.8333, 0.1667, 0.4195], ["Ga", 0.0, 0.5, 0.3777], ["Ga", 0.1667, 0.8333, 0.3777], ["Ga", 0.0, 0.0, 0.3777], ["Ga", 0.1667, 0.3333, 0.3777], ["Ga", 0.3333, 0.6667, 0.3777], ["Ga", 0.3333, 0.1667, 0.3777], ["Ga", 0.5, 0.5, 0.3777], ["Ga", 0.6667, 0.8333, 0.3777], ["Ga", 0.5, 0.0, 0.3777], ["Ga", 0.6667, 0.3333, 0.3777], ["Ga", 0.8333, 0.6667, 0.3777], ["Ga", 0.8333, 0.1667, 0.3777], ["N", 0.1667, 0.6667, 0.364], ["N", 0.3333, 1.0, 0.364], ["N", 0.1667, 0.1667, 0.364], ["N", 0.3333, 0.5, 0.364], ["N", 0.5, 0.8333, 0.364], ["N", 0.5, 0.3333, 0.364], ["N", 0.6667, 0.6667, 0.364], ["N", 0.8333, 1.0, 0.364], ["N", 0.6667, 0.1667, 0.364], ["N", 0.8333, 0.5, 0.364], ["N", 0.0, 0.8333, 0.364], ["N", 1.0, 0.3333, 0.364], ["H", 0.3333, 1.0, 0.3422], ["H", 0.1667, 0.1667, 0.3422], ["H", 0.3333, 0.5, 0.3422], ["H", 0.5, 0.8333, 0.3422], ["H", 0.6667, 0.6667, 0.3422], ["H", 0.6667, 0.1667, 0.3422], ["H", 0.8333, 0.5, 0.3422], ["H", 0.0, 0.8333, 0.3422], ["H", 1.0, 0.3333, 0.3422], ["Ga", 0.9954, 0.4979, 0.9997], ["Ga", 0.1667, 0.8342, 0.0005], ["Ga", 0.9984, 0.0003, 0.002], ["Ga", 0.1675, 0.3365, 0.0003], ["Ga", 0.334, 0.6661, 0.9995], ["Ga", 0.3325, 0.1657, 0.9986], ["Ga", 0.4975, 0.4982, 0.9995], ["Ga", 0.6645, 0.8337, 0.9999], ["Ga", 0.4973, 0.999, 0.9981], ["Ga", 0.6648, 0.3333, 0.9979], ["Ga", 0.8326, 0.6652, 0.0002], ["Ga", 0.828, 0.1666, 0.0002], ["N", 0.1656, 0.6655, 0.0133], ["N", 0.3327, 0.9995, 0.0136], ["N", 0.1675, 0.1685, 0.0137], ["N", 0.3336, 0.501, 0.014], ["N", 0.4976, 0.8338, 0.0135], ["N", 0.4993, 0.3329, 0.0132], ["N", 0.6654, 0.6657, 0.0135], ["N", 0.8302, 0.0002, 0.0142], ["N", 0.6617, 0.1663, 0.0131], ["N", 0.8296, 0.498, 0.0138], ["N", 0.9988, 0.8324, 0.0141], ["N", 0.9978, 0.3331, 0.0138], ["Ga", 0.1667, 0.6664, 0.055], ["Ga", 0.3339, 0.0003, 0.0551], ["Ga", 0.1679, 0.1675, 0.0553], ["Ga", 0.3338, 0.5004, 0.0554], ["Ga", 0.4997, 0.8337, 0.055], ["Ga", 0.5004, 0.3333, 0.0548], ["Ga", 0.6665, 0.6664, 0.0551], ["Ga", 0.8326, 1.0, 0.0556], ["Ga", 0.6654, 0.1665, 0.0548], ["Ga", 0.8325, 0.4991, 0.0552], ["Ga", 0.9999, 0.8328, 0.0556], ["Ga", 0.9998, 0.3334, 0.0553], ["N", 0.0, 0.5, 0.0692], ["N", 0.1667, 0.8333, 0.0692], ["N", 0.0, 0.0, 0.0692], ["N", 0.1667, 0.3333, 0.0692], ["N", 0.3333, 0.6667, 0.0692], ["N", 0.3333, 0.1667, 0.0692], ["N", 0.5, 0.5, 0.0692], ["N", 0.6667, 0.8333, 0.0692], ["N", 0.5, 0.0, 0.0692], ["N", 0.6667, 0.3333, 0.0692], ["N", 0.8333, 0.6667, 0.0692], ["N", 0.8333, 0.1667, 0.0692], ["Ga", 0.0, 0.5, 0.111], ["Ga", 0.1667, 0.8333, 0.111], ["Ga", 0.0, 0.0, 0.111], ["Ga", 0.1667, 0.3333, 0.111], ["Ga", 0.3333, 0.6667, 0.111], ["Ga", 0.3333, 0.1667, 0.111], ["Ga", 0.5, 0.5, 0.111], ["Ga", 0.6667, 0.8333, 0.111], ["Ga", 0.5, 0.0, 0.111], ["Ga", 0.6667, 0.3333, 0.111], ["Ga", 0.8333, 0.6667, 0.111], ["Ga", 0.8333, 0.1667, 0.111], ["N", 0.1667, 0.6667, 0.1247], ["N", 0.3333, 1.0, 0.1247], ["N", 0.1667, 0.1667, 0.1247], ["N", 0.3333, 0.5, 0.1247], ["N", 0.5, 0.8333, 0.1247], ["N", 0.5, 0.3333, 0.1247], ["N", 0.6667, 0.6667, 0.1247], ["N", 0.8333, 1.0, 0.1247], ["N", 0.6667, 0.1667, 0.1247], ["N", 0.8333, 0.5, 0.1247], ["N", 0.0, 0.8333, 0.1247], ["N", 1.0, 0.3333, 0.1247], ["Ga", 0.1667, 0.6667, 0.1665], ["Ga", 0.3333, 1.0, 0.1665], ["Ga", 0.1667, 0.1667, 0.1665], ["Ga", 0.3333, 0.5, 0.1665], ["Ga", 0.5, 0.8333, 0.1665], ["Ga", 0.5, 0.3333, 0.1665], ["Ga", 0.6667, 0.6667, 0.1665], ["Ga", 0.8333, 1.0, 0.1665], ["Ga", 0.6667, 0.1667, 0.1665], ["Ga", 0.8333, 0.5, 0.1665], ["Ga", 0.0, 0.8333, 0.1665], ["Ga", 1.0, 0.3333, 0.1665], ["N", 0.0, 0.5, 0.1802], ["N", 0.1667, 0.8333, 0.1802], ["N", 0.0, 0.0, 0.1802], ["N", 0.1667, 0.3333, 0.1802], ["N", 0.3333, 0.6667, 0.1802], ["N", 0.3333, 0.1667, 0.1802], ["N", 0.5, 0.5, 0.1802], ["N", 0.6667, 0.8333, 0.1802], ["N", 0.5, 0.0, 0.1802], ["N", 0.6667, 0.3333, 0.1802], ["N", 0.8333, 0.6667, 0.1802], ["N", 0.8333, 0.1667, 0.1802], ["Ga", 0.0, 0.5, 0.2221], ["Ga", 0.1667, 0.8333, 0.2221], ["Ga", 0.0, 0.0, 0.2221], ["Ga", 0.1667, 0.3333, 0.2221], ["Ga", 0.3333, 0.6667, 0.2221], ["Ga", 0.3333, 0.1667, 0.2221], ["Ga", 0.5, 0.5, 0.2221], ["Ga", 0.6667, 0.8333, 0.2221], ["Ga", 0.5, 0.0, 0.2221], ["Ga", 0.6667, 0.3333, 0.2221], ["Ga", 0.8333, 0.6667, 0.2221], ["Ga", 0.8333, 0.1667, 0.2221], ["N", 0.1667, 0.6667, 0.2357], ["N", 0.3333, 1.0, 0.2357], ["N", 0.1667, 0.1667, 0.2357], ["N", 0.3333, 0.5, 0.2357], ["N", 0.5, 0.8333, 0.2357], ["N", 0.5, 0.3333, 0.2357], ["N", 0.6667, 0.6667, 0.2357], ["N", 0.8333, 1.0, 0.2357], ["N", 0.6667, 0.1667, 0.2357], ["N", 0.8333, 0.5, 0.2357], ["N", 0.0, 0.8333, 0.2357], ["N", 1.0, 0.3333, 0.2357], ["H", 0.3333, 1.0, 0.2575], ["H", 0.1667, 0.1667, 0.2575], ["H", 0.3333, 0.5, 0.2575], ["H", 0.5, 0.8333, 0.2575], ["H", 0.6667, 0.6667, 0.2575], ["H", 0.6667, 0.1667, 0.2575], ["H", 0.8333, 0.5, 0.2575], ["H", 0.0, 0.8333, 0.2575], ["H", 1.0, 0.3333, 0.2575], ["O", 0.3695, 0.1126, 0.8029], ["O", 0.5773, 0.9681, 0.8089], ["O", 0.8488, 0.9967, 0.6939], ["In", 0.4768, 0.5046, 0.7777], ["O", 0.4962, 0.6813, 0.8035], ["Sc", 0.6124, 0.6151, 0.8772], ["O", 0.3519, 0.1607, 0.9602], ["O", 0.6708, 0.3458, 0.6393], ["O", 0.1734, 0.8196, 0.7378], ["O", 0.8795, 0.6849, 0.7496], ["In", 0.8428, 0.344, 0.6624], ["O", 0.8368, 0.8228, 0.9104], ["O", 0.1661, 0.838, 0.9605], ["O", 0.1392, 0.8049, 0.8564], ["O", 0.1782, 0.6956, 0.6902], ["In", 0.4254, 0.318, 0.7214], ["O", 0.5239, 0.6663, 0.7469], ["O", 0.997, 0.5094, 0.6386], ["O", 0.326, 0.6559, 0.9596], ["O", 0.4809, 0.9184, 0.7514], ["O", 0.3098, 0.351, 0.7514], ["O", 0.8271, 0.1683, 0.961], ["O", 0.6923, 0.8532, 0.6411], ["Sc", 0.8169, 0.4838, 0.8433], ["O", 0.6468, 0.8131, 0.9613], ["O", 0.9878, 0.5162, 0.9609], ["O", 0.3616, 0.9846, 0.6916], ["Sc", 0.6649, 0.6649, 0.9397], ["Sc", 0.485, 0.0806, 0.7732], ["Sc", 0.8338, 0.4967, 0.9316], ["Sc", 0.1861, 0.1633, 0.8865], ["Sc", 0.5017, 0.1679, 0.6662], ["O", 0.5052, 0.0059, 0.6397], ["Sc", 0.2038, 0.9811, 0.8305], ["O", 0.162, 0.8173, 0.8004], ["In", 0.9253, 0.0803, 0.7361], ["O", 0.9943, 0.1629, 0.9042], ["O", 0.6627, 0.2876, 0.8402], ["Sc", 0.7271, 0.1673, 0.8186], ["Sc", 0.995, 0.1705, 0.9457], ["O", 0.302, 0.6683, 0.8462], ["Sc", 0.3507, 0.835, 0.7188], ["O", 0.0102, 0.6766, 0.9126], ["O", 0.3498, 0.1657, 0.6384], ["Sc", 0.003, 0.6333, 0.7221], ["Sc", 0.0023, 0.8543, 0.9392], ["Sc", 0.2851, 0.4652, 0.8319], ["In", 0.4736, 0.3059, 0.8319], ["In", 0.9992, 0.1294, 0.8294], ["O", 0.0143, 0.0072, 0.6395], ["Sc", 0.5839, 0.8365, 0.7711], ["O", 0.9488, 0.4718, 0.7479], ["O", 0.6129, 0.4594, 0.802], ["O", 0.6857, 0.6802, 0.6885], ["In", 0.6918, 0.0138, 0.6695], ["O", 0.3169, 0.8157, 0.9122], ["O", 0.0158, 0.8357, 0.6898], ["In", 0.9702, 0.7987, 0.8786], ["O", 0.3755, 0.1331, 0.7457], ["O", 0.6803, 0.1816, 0.6856], ["O", 0.1372, 0.3061, 0.8556], ["In", 0.9866, 0.3351, 0.8826], ["O", 0.7709, 0.8891, 0.7543], ["O", 0.9964, 0.004, 0.9627], ["In", 0.0426, 0.8489, 0.7713], ["O", 0.1629, 0.3404, 0.9609], ["O", 0.4974, 0.9939, 0.9583], ["O", 0.3085, 0.1502, 0.8567], ["In", 0.5039, 0.8301, 0.9325], ["Sc", 0.1897, 0.9891, 0.7121], ["Sc", 0.2531, 0.1748, 0.7754], ["O", 0.9076, 0.1989, 0.7995], ["O", 0.1613, 0.4919, 0.7984], ["Sc", 0.1892, 0.1798, 0.6554], ["O", 0.3608, 0.6839, 0.6378], ["Sc", 0.1115, 0.6267, 0.8168], ["O", 0.5011, 0.1643, 0.9148], ["O", 0.4606, 0.4824, 0.8532], ["O", 0.0871, 0.0315, 0.803], ["Sc", 0.676, 0.1672, 0.9311], ["O", 0.0088, 0.9939, 0.8608], ["O", 0.0882, 0.0264, 0.7458], ["O", 0.2407, 0.1757, 0.6955], ["O", 0.833, 0.1332, 0.855], ["O", 0.6701, 0.9999, 0.9104], ["O", 0.1531, 0.9882, 0.9115], ["Sc", 0.1893, 0.6794, 0.8798], ["O", 0.4921, 0.825, 0.6873], ["Sc", 0.8735, 0.8635, 0.6673], ["O", 0.6729, 0.3386, 0.958], ["Sc", 0.5094, 0.7991, 0.8355], ["O", 0.8308, 0.3371, 0.9093], ["Sc", 0.7061, 0.6951, 0.7322], ["O", 0.1905, 0.3385, 0.6391], ["O", 0.9097, 0.5381, 0.8057], ["Sc", 0.3165, 0.4822, 0.9315], ["Sc", 0.6826, 0.512, 0.6656], ["O", 0.5344, 0.5258, 0.64], ["O", 0.6148, 0.4803, 0.7433], ["O", 0.1811, 0.8229, 0.6363], ["O", 0.7924, 0.6332, 0.8602], ["In", 0.0204, 0.3483, 0.7676], ["Sc", 0.0246, 0.6836, 0.661], ["O", 0.6756, 0.234, 0.7798], ["Sc", 0.8032, 0.9788, 0.8852], ["O", 0.8679, 0.5266, 0.6872], ["In", 0.5179, 0.6789, 0.6626], ["O", 0.3156, 0.337, 0.806], ["O", 0.6599, 0.5081, 0.9136], ["Sc", 0.3332, 0.0047, 0.9324], ["O", 0.5041, 0.6498, 0.9128], ["O", 0.0091, 0.5108, 0.8571], ["O", 0.1692, 0.5196, 0.9085], ["O", 0.3233, 0.3238, 0.9123], ["O", 0.8381, 0.1747, 0.6401], ["O", 0.5415, 0.3449, 0.6865], ["In", 0.7589, 0.455, 0.7716], ["O", 0.8364, 0.6724, 0.9603], ["Sc", 0.1576, 0.6595, 0.9406], ["Sc", 0.4906, 0.3238, 0.9334], ["Sc", 0.3384, 0.8312, 0.6588], ["O", 0.6521, 0.8101, 0.8623], ["O", 0.4906, 0.4911, 0.9598], ["O", 0.8511, 0.6845, 0.6405]]}, "structure_after_r2scan": {"lattice_angstrom": [[9.567, 5.524, 0.0], [-9.567, 5.524, 0.0], [0.0, 0.0, 46.783]], "sites_fractional": [["Ga", 0.0016, 0.4999, 0.5992], ["Ga", 0.1684, 0.8337, 0.5976], ["Ga", 0.0018, 0.0001, 0.5994], ["Ga", 0.1694, 0.3362, 0.6009], ["Ga", 0.3351, 0.6657, 0.5986], ["Ga", 0.3367, 0.1661, 0.5992], ["Ga", 0.5009, 0.5009, 0.6003], ["Ga", 0.6702, 0.8366, 0.6], ["Ga", 0.5024, 0.0015, 0.5995], ["Ga", 0.667, 0.3349, 0.5995], ["Ga", 0.8344, 0.6681, 0.5998], ["Ga", 0.8367, 0.1687, 0.6004], ["N", 0.1682, 0.6654, 0.5853], ["N", 0.3362, 1.0, 0.5853], ["N", 0.1689, 0.1668, 0.5862], ["N", 0.3361, 0.5004, 0.5859], ["N", 0.5039, 0.8356, 0.5861], ["N", 0.5014, 0.3354, 0.5861], ["N", 0.6686, 0.6693, 0.5864], ["N", 0.8356, 0.0019, 0.5863], ["N", 0.6686, 0.1686, 0.5863], ["N", 0.8338, 0.5016, 0.5861], ["N", 0.0005, 0.8332, 0.5857], ["N", 0.0021, 0.334, 0.5862], ["Ga", 0.1668, 0.666, 0.5439], ["Ga", 0.3341, 0.0004, 0.5439], ["Ga", 0.167, 0.167, 0.5446], ["Ga", 0.3336, 0.4995, 0.5444], ["Ga", 0.5008, 0.8339, 0.5443], ["Ga", 0.5002, 0.3339, 0.5444], ["Ga", 0.6669, 0.6671, 0.5446], ["Ga", 0.8335, 0.0004, 0.5445], ["Ga", 0.6671, 0.167, 0.5445], ["Ga", 0.8333, 0.5003, 0.5444], ["Ga", 0.9996, 0.8333, 0.5441], ["Ga", 0.0005, 0.3333, 0.5446], ["N", 0.0, 0.5, 0.5305], ["N", 0.1667, 0.8333, 0.5305], ["N", 0.0, 0.0, 0.5305], ["N", 0.1667, 0.3333, 0.5305], ["N", 0.3333, 0.6667, 0.5305], ["N", 0.3333, 0.1667, 0.5305], ["N", 0.5, 0.5, 0.5305], ["N", 0.6667, 0.8333, 0.5305], ["N", 0.5, 0.0, 0.5305], ["N", 0.6667, 0.3333, 0.5305], ["N", 0.8333, 0.6667, 0.5305], ["N", 0.8333, 0.1667, 0.5305], ["Ga", 0.0, 0.5, 0.4887], ["Ga", 0.1667, 0.8333, 0.4887], ["Ga", 0.0, 0.0, 0.4887], ["Ga", 0.1667, 0.3333, 0.4887], ["Ga", 0.3333, 0.6667, 0.4887], ["Ga", 0.3333, 0.1667, 0.4887], ["Ga", 0.5, 0.5, 0.4887], ["Ga", 0.6667, 0.8333, 0.4887], ["Ga", 0.5, 0.0, 0.4887], ["Ga", 0.6667, 0.3333, 0.4887], ["Ga", 0.8333, 0.6667, 0.4887], ["Ga", 0.8333, 0.1667, 0.4887], ["N", 0.1667, 0.6667, 0.475], ["N", 0.3333, 1.0, 0.475], ["N", 0.1667, 0.1667, 0.475], ["N", 0.3333, 0.5, 0.475], ["N", 0.5, 0.8333, 0.475], ["N", 0.5, 0.3333, 0.475], ["N", 0.6667, 0.6667, 0.475], ["N", 0.8333, 1.0, 0.475], ["N", 0.6667, 0.1667, 0.475], ["N", 0.8333, 0.5, 0.475], ["N", 0.0, 0.8333, 0.475], ["N", 1.0, 0.3333, 0.475], ["Ga", 0.1667, 0.6667, 0.4332], ["Ga", 0.3333, 1.0, 0.4332], ["Ga", 0.1667, 0.1667, 0.4332], ["Ga", 0.3333, 0.5, 0.4332], ["Ga", 0.5, 0.8333, 0.4332], ["Ga", 0.5, 0.3333, 0.4332], ["Ga", 0.6667, 0.6667, 0.4332], ["Ga", 0.8333, 1.0, 0.4332], ["Ga", 0.6667, 0.1667, 0.4332], ["Ga", 0.8333, 0.5, 0.4332], ["Ga", 0.0, 0.8333, 0.4332], ["Ga", 1.0, 0.3333, 0.4332], ["N", 0.0, 0.5, 0.4195], ["N", 0.1667, 0.8333, 0.4195], ["N", 0.0, 0.0, 0.4195], ["N", 0.1667, 0.3333, 0.4195], ["N", 0.3333, 0.6667, 0.4195], ["N", 0.3333, 0.1667, 0.4195], ["N", 0.5, 0.5, 0.4195], ["N", 0.6667, 0.8333, 0.4195], ["N", 0.5, 0.0, 0.4195], ["N", 0.6667, 0.3333, 0.4195], ["N", 0.8333, 0.6667, 0.4195], ["N", 0.8333, 0.1667, 0.4195], ["Ga", 0.0, 0.5, 0.3777], ["Ga", 0.1667, 0.8333, 0.3777], ["Ga", 0.0, 0.0, 0.3777], ["Ga", 0.1667, 0.3333, 0.3777], ["Ga", 0.3333, 0.6667, 0.3777], ["Ga", 0.3333, 0.1667, 0.3777], ["Ga", 0.5, 0.5, 0.3777], ["Ga", 0.6667, 0.8333, 0.3777], ["Ga", 0.5, 0.0, 0.3777], ["Ga", 0.6667, 0.3333, 0.3777], ["Ga", 0.8333, 0.6667, 0.3777], ["Ga", 0.8333, 0.1667, 0.3777], ["N", 0.1667, 0.6667, 0.364], ["N", 0.3333, 1.0, 0.364], ["N", 0.1667, 0.1667, 0.364], ["N", 0.3333, 0.5, 0.364], ["N", 0.5, 0.8333, 0.364], ["N", 0.5, 0.3333, 0.364], ["N", 0.6667, 0.6667, 0.364], ["N", 0.8333, 1.0, 0.364], ["N", 0.6667, 0.1667, 0.364], ["N", 0.8333, 0.5, 0.364], ["N", 0.0, 0.8333, 0.364], ["N", 1.0, 0.3333, 0.364], ["H", 0.3333, 1.0, 0.3422], ["H", 0.1667, 0.1667, 0.3422], ["H", 0.3333, 0.5, 0.3422], ["H", 0.5, 0.8333, 0.3422], ["H", 0.6667, 0.6667, 0.3422], ["H", 0.6667, 0.1667, 0.3422], ["H", 0.8333, 0.5, 0.3422], ["H", 0.0, 0.8333, 0.3422], ["H", 1.0, 0.3333, 0.3422], ["Ga", 0.9942, 0.497, 0.0004], ["Ga", 0.1665, 0.8348, 0.0013], ["Ga", 0.9981, 0.0004, 0.0024], ["Ga", 0.1667, 0.3358, 0.0006], ["Ga", 0.334, 0.6657, 0.0003], ["Ga", 0.3325, 0.1657, 0.9991], ["Ga", 0.4968, 0.4973, 0.0001], ["Ga", 0.6644, 0.8336, 0.0004], ["Ga", 0.4974, 0.9989, 0.9987], ["Ga", 0.6646, 0.333, 0.9983], ["Ga", 0.8322, 0.6649, 0.0007], ["Ga", 0.8274, 0.1662, 0.0006], ["N", 0.1653, 0.6654, 0.0133], ["N", 0.333, 0.9999, 0.0138], ["N", 0.1674, 0.1683, 0.0138], ["N", 0.333, 0.5002, 0.0141], ["N", 0.4976, 0.8338, 0.0137], ["N", 0.4993, 0.3326, 0.0133], ["N", 0.6649, 0.6652, 0.0136], ["N", 0.8302, 0.0003, 0.0143], ["N", 0.6617, 0.1663, 0.0133], ["N", 0.8289, 0.4978, 0.014], ["N", 0.9984, 0.8325, 0.0142], ["N", 0.9974, 0.3325, 0.0139], ["Ga", 0.1666, 0.6664, 0.0553], ["Ga", 0.334, 0.0005, 0.0553], ["Ga", 0.1678, 0.1675, 0.0555], ["Ga", 0.3336, 0.5001, 0.0556], ["Ga", 0.4996, 0.8339, 0.0553], ["Ga", 0.5003, 0.3332, 0.055], ["Ga", 0.6663, 0.6663, 0.0553], ["Ga", 0.8325, 0.0001, 0.0557], ["Ga", 0.6655, 0.1668, 0.0551], ["Ga", 0.8322, 0.4992, 0.0554], ["Ga", 0.9997, 0.8329, 0.0559], ["Ga", 0.9997, 0.3332, 0.0555], ["N", 0.0, 0.5, 0.0692], ["N", 0.1667, 0.8333, 0.0692], ["N", 0.0, 0.0, 0.0692], ["N", 0.1667, 0.3333, 0.0692], ["N", 0.3333, 0.6667, 0.0692], ["N", 0.3333, 0.1667, 0.0692], ["N", 0.5, 0.5, 0.0692], ["N", 0.6667, 0.8333, 0.0692], ["N", 0.5, 0.0, 0.0692], ["N", 0.6667, 0.3333, 0.0692], ["N", 0.8333, 0.6667, 0.0692], ["N", 0.8333, 0.1667, 0.0692], ["Ga", 0.0, 0.5, 0.111], ["Ga", 0.1667, 0.8333, 0.111], ["Ga", 0.0, 0.0, 0.111], ["Ga", 0.1667, 0.3333, 0.111], ["Ga", 0.3333, 0.6667, 0.111], ["Ga", 0.3333, 0.1667, 0.111], ["Ga", 0.5, 0.5, 0.111], ["Ga", 0.6667, 0.8333, 0.111], ["Ga", 0.5, 0.0, 0.111], ["Ga", 0.6667, 0.3333, 0.111], ["Ga", 0.8333, 0.6667, 0.111], ["Ga", 0.8333, 0.1667, 0.111], ["N", 0.1667, 0.6667, 0.1247], ["N", 0.3333, 1.0, 0.1247], ["N", 0.1667, 0.1667, 0.1247], ["N", 0.3333, 0.5, 0.1247], ["N", 0.5, 0.8333, 0.1247], ["N", 0.5, 0.3333, 0.1247], ["N", 0.6667, 0.6667, 0.1247], ["N", 0.8333, 1.0, 0.1247], ["N", 0.6667, 0.1667, 0.1247], ["N", 0.8333, 0.5, 0.1247], ["N", 0.0, 0.8333, 0.1247], ["N", 1.0, 0.3333, 0.1247], ["Ga", 0.1667, 0.6667, 0.1665], ["Ga", 0.3333, 1.0, 0.1665], ["Ga", 0.1667, 0.1667, 0.1665], ["Ga", 0.3333, 0.5, 0.1665], ["Ga", 0.5, 0.8333, 0.1665], ["Ga", 0.5, 0.3333, 0.1665], ["Ga", 0.6667, 0.6667, 0.1665], ["Ga", 0.8333, 1.0, 0.1665], ["Ga", 0.6667, 0.1667, 0.1665], ["Ga", 0.8333, 0.5, 0.1665], ["Ga", 0.0, 0.8333, 0.1665], ["Ga", 1.0, 0.3333, 0.1665], ["N", 0.0, 0.5, 0.1802], ["N", 0.1667, 0.8333, 0.1802], ["N", 0.0, 0.0, 0.1802], ["N", 0.1667, 0.3333, 0.1802], ["N", 0.3333, 0.6667, 0.1802], ["N", 0.3333, 0.1667, 0.1802], ["N", 0.5, 0.5, 0.1802], ["N", 0.6667, 0.8333, 0.1802], ["N", 0.5, 0.0, 0.1802], ["N", 0.6667, 0.3333, 0.1802], ["N", 0.8333, 0.6667, 0.1802], ["N", 0.8333, 0.1667, 0.1802], ["Ga", 0.0, 0.5, 0.2221], ["Ga", 0.1667, 0.8333, 0.2221], ["Ga", 0.0, 0.0, 0.2221], ["Ga", 0.1667, 0.3333, 0.2221], ["Ga", 0.3333, 0.6667, 0.2221], ["Ga", 0.3333, 0.1667, 0.2221], ["Ga", 0.5, 0.5, 0.2221], ["Ga", 0.6667, 0.8333, 0.2221], ["Ga", 0.5, 0.0, 0.2221], ["Ga", 0.6667, 0.3333, 0.2221], ["Ga", 0.8333, 0.6667, 0.2221], ["Ga", 0.8333, 0.1667, 0.2221], ["N", 0.1667, 0.6667, 0.2357], ["N", 0.3333, 1.0, 0.2357], ["N", 0.1667, 0.1667, 0.2357], ["N", 0.3333, 0.5, 0.2357], ["N", 0.5, 0.8333, 0.2357], ["N", 0.5, 0.3333, 0.2357], ["N", 0.6667, 0.6667, 0.2357], ["N", 0.8333, 1.0, 0.2357], ["N", 0.6667, 0.1667, 0.2357], ["N", 0.8333, 0.5, 0.2357], ["N", 0.0, 0.8333, 0.2357], ["N", 1.0, 0.3333, 0.2357], ["H", 0.3333, 1.0, 0.2575], ["H", 0.1667, 0.1667, 0.2575], ["H", 0.3333, 0.5, 0.2575], ["H", 0.5, 0.8333, 0.2575], ["H", 0.6667, 0.6667, 0.2575], ["H", 0.6667, 0.1667, 0.2575], ["H", 0.8333, 0.5, 0.2575], ["H", 0.0, 0.8333, 0.2575], ["H", 1.0, 0.3333, 0.2575], ["O", 0.3588, 0.109, 0.8035], ["O", 0.5708, 0.9585, 0.8092], ["O", 0.8379, 0.9939, 0.6902], ["In", 0.4571, 0.4932, 0.7786], ["O", 0.4854, 0.6723, 0.8048], ["Sc", 0.6133, 0.6124, 0.8784], ["O", 0.3496, 0.1607, 0.9605], ["O", 0.6602, 0.3378, 0.6395], ["O", 0.1574, 0.8096, 0.7384], ["O", 0.8607, 0.676, 0.7503], ["In", 0.8327, 0.3361, 0.6622], ["O", 0.8342, 0.8204, 0.9103], ["O", 0.1639, 0.838, 0.9612], ["O", 0.1379, 0.8006, 0.857], ["O", 0.1637, 0.6901, 0.6903], ["In", 0.4031, 0.3028, 0.7214], ["O", 0.5002, 0.6515, 0.7474], ["O", 0.9873, 0.502, 0.6384], ["O", 0.3259, 0.6553, 0.9603], ["O", 0.4589, 0.9042, 0.7529], ["O", 0.2928, 0.3391, 0.752], ["O", 0.8248, 0.1672, 0.9612], ["O", 0.6824, 0.8447, 0.6409], ["Sc", 0.8138, 0.4734, 0.8449], ["O", 0.6476, 0.814, 0.9617], ["O", 0.9844, 0.5137, 0.9615], ["O", 0.3506, 0.9763, 0.6919], ["Sc", 0.6627, 0.6635, 0.9406], ["Sc", 0.4702, 0.0734, 0.7735], ["Sc", 0.8317, 0.4956, 0.9323], ["Sc", 0.1828, 0.1603, 0.8878], ["Sc", 0.4908, 0.1611, 0.666], ["O", 0.4961, 0.9984, 0.6397], ["Sc", 0.1894, 0.981, 0.8325], ["O", 0.1467, 0.816, 0.802], ["In", 0.9047, 0.0128, 0.73], ["O", 0.9892, 0.1585, 0.9043], ["O", 0.6564, 0.2805, 0.8407], ["Sc", 0.7162, 0.1569, 0.819], ["Sc", 0.9921, 0.1691, 0.9462], ["O", 0.304, 0.6735, 0.8494], ["Sc", 0.339, 0.8221, 0.7187], ["O", 0.0112, 0.6761, 0.9134], ["O", 0.3393, 0.1564, 0.6386], ["Sc", 0.9861, 0.63, 0.7211], ["Sc", 0.0005, 0.8534, 0.9401], ["Sc", 0.2864, 0.4676, 0.8344], ["In", 0.4687, 0.3025, 0.8325], ["In", 0.9968, 0.1319, 0.8297], ["O", 0.0062, 0.9963, 0.6391], ["Sc", 0.5627, 0.8224, 0.7719], ["O", 0.9265, 0.4629, 0.7471], ["O", 0.602, 0.4548, 0.8018], ["O", 0.6713, 0.6697, 0.6887], ["In", 0.6747, 0.0066, 0.6667], ["O", 0.3154, 0.8154, 0.9141], ["O", 0.9959, 0.8237, 0.6915], ["In", 0.9669, 0.7942, 0.8795], ["O", 0.357, 0.1201, 0.7461], ["O", 0.6696, 0.174, 0.6854], ["O", 0.1312, 0.3064, 0.8567], ["In", 0.9911, 0.3399, 0.8849], ["O", 0.749, 0.8681, 0.7541], ["O", 0.9943, 0.0035, 0.9629], ["In", 0.0285, 0.837, 0.7719], ["O", 0.1605, 0.3389, 0.9611], ["O", 0.4967, 0.9943, 0.9587], ["O", 0.3048, 0.1504, 0.8574], ["In", 0.5031, 0.8291, 0.9335], ["Sc", 0.1806, 0.9759, 0.7115], ["Sc", 0.2404, 0.1685, 0.7768], ["O", 0.9058, 0.2008, 0.7978], ["O", 0.1721, 0.5148, 0.8035], ["Sc", 0.178, 0.1706, 0.655], ["O", 0.3506, 0.6784, 0.6378], ["Sc", 0.1198, 0.6464, 0.8229], ["O", 0.4982, 0.163, 0.9152], ["O", 0.4603, 0.4806, 0.8542], ["O", 0.0754, 0.0296, 0.8029], ["Sc", 0.6728, 0.1656, 0.9317], ["O", 0.0161, 0.9906, 0.8599], ["O", 0.0748, 0.0165, 0.7463], ["O", 0.2151, 0.1594, 0.6962], ["O", 0.8261, 0.1229, 0.8535], ["O", 0.6666, 0.9984, 0.9105], ["O", 0.15, 0.9857, 0.9119], ["Sc", 0.1904, 0.6825, 0.8833], ["O", 0.4782, 0.8158, 0.6877], ["Sc", 0.861, 0.8491, 0.6648], ["O", 0.6711, 0.3375, 0.9582], ["Sc", 0.5087, 0.7951, 0.8368], ["O", 0.8277, 0.3358, 0.9094], ["Sc", 0.6777, 0.6693, 0.7321], ["O", 0.1804, 0.3296, 0.6392], ["O", 0.9079, 0.5124, 0.8059], ["Sc", 0.3159, 0.4811, 0.9327], ["Sc", 0.6672, 0.5001, 0.6652], ["O", 0.5247, 0.519, 0.6396], ["O", 0.5936, 0.4635, 0.743], ["O", 0.1691, 0.8171, 0.6367], ["O", 0.7926, 0.6272, 0.8601], ["In", 0.9916, 0.3974, 0.7813], ["Sc", 0.0122, 0.672, 0.6602], ["O", 0.6642, 0.226, 0.7804], ["Sc", 0.7978, 0.9754, 0.8857], ["O", 0.8541, 0.5187, 0.6869], ["In", 0.5059, 0.6708, 0.6621], ["O", 0.3042, 0.3332, 0.8075], ["O", 0.6588, 0.5077, 0.9141], ["Sc", 0.3313, 0.0046, 0.9334], ["O", 0.5033, 0.6489, 0.9134], ["O", 0.0064, 0.5117, 0.8591], ["O", 0.1666, 0.5179, 0.9098], ["O", 0.3205, 0.3225, 0.9129], ["O", 0.8287, 0.1689, 0.6396], ["O", 0.5204, 0.3346, 0.6863], ["In", 0.7383, 0.4451, 0.7714], ["O", 0.8351, 0.6712, 0.9606], ["Sc", 0.1555, 0.6588, 0.943], ["Sc", 0.4884, 0.3227, 0.9338], ["Sc", 0.3263, 0.8239, 0.6586], ["O", 0.6526, 0.8054, 0.8629], ["O", 0.4889, 0.4901, 0.9602], ["O", 0.8402, 0.6764, 0.6403]]}, "definitions": "The barrier for holes is the channel's valence edge less the insulator's, and that for electrons is the insulator's conduction edge less the channel's. By our own rule, the glass's valence edge passes over one filled level for every 20 anions, which in oxides usually puts it 0.2 to 0.7 eV under the highest, and with nitrogen can put it further. Its conduction edge passes over up to as many empty levels that are spread over fewer than ten atoms.", "run_times": ["r²SCAN and HSE06 on the channel's crystal (4 atoms): 11 s on 16 vCPUs (Intel Xeon).", "melt, quench and vibrations of the glass with PET-MAD, 6 runs (110 atoms): 2,743 to 2,932 s each on 4 vCPUs (AMD EPYC).", "r²SCAN relaxation of the glass in the DFT code, 6 runs (110 atoms): 139 to 456 s each on 16 vCPUs (AMD EPYC, Intel Xeon).", "levels of the glass in the DFT code, once with HSE06 and twice with dielectric-dependent PBE0, 6 runs (110 atoms): 276 to 1,005 s each on 16 vCPUs (AMD EPYC, Intel Xeon).", "melt and quench of the insulator on the channel with PET-MAD, 10 runs (292 atoms): 1,106 to 3,552 s each on 16 vCPUs (AMD EPYC).", "r²SCAN relaxation of the stack in the DFT code, 10 runs (382 atoms): 344 to 831 s each on 16 vCPUs (AMD EPYC)."]}